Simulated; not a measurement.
{"formula": "InTa(PO4)2(SO4)", "space_group": "Cc", "property": "point defect", "of": {"defect": "interstitial In"}, "method": {"name": "HSE06 supercell at one k-point, with the atoms held where r²SCAN left them after a search in PBEsol, and corrected for its size", "program": "VASP 6.6.1, with our DFT code for the band gap and the permittivities, and pydefect 0.10.1 for the correction"}, "notes": ["Charges from +3 to +1 were calculated, in a supercell of 102 atoms whose images lie 9.4 Å apart. There, at one mean-value k-point, away from Γ, VASP relaxed eight defect structures with PBEsol, and then, with r²SCAN, the best at each charge that the defect held. A relaxation stops, often at its first step in the second functional, once it is predicted to gain under 4 meV more in the first or 8 meV in the second, and that gain is counted. One that runs out of steps may have up to 50 meV left. The size correction (after Kumagai and Oba) uses a static permittivity of 7.8 to 9.2 by axis.", "Only its likeliest places were calculated, so a lower one may have been missed. Only the nearest neighbours are listed, so longer bonds may be left out.", "In such a compound of Ta, HSE06's gap may be too wide as well as too narrow, and the levels' depths err with it.", "The remaining notes are on the crystal's structure and ground state.", "In a wide-gap oxide of Ti, V, Nb, Ta, Mo or W, the gap in r²SCAN is typically 0 to 15% below the measured edge of absorption, by our tests."], "caution": "Some of these results are doubtful; see the notes after them.", "values": {"host_band_gap_eV": 5.04, "stable_charges": null, "transition_levels": [{"charges": "+3/+1", "above_valence_band_eV": 1.64, "below_conduction_band_eV": 3.41}, {"charges": "+1/0", "above_valence_band_eV": null, "below_conduction_band_eV": null}]}, "structure": {"cell": {"a": 14.635, "b": 8.496, "c": 9.374, "beta": 121.42}, "sites": [["In", "4a", 0.0069, 0.2463, 0.0179], ["Ta", "4a", 0.2061, 0.2586, 0.6148], ["P", "4a", 0.1078, 0.4658, 0.8152], ["P", "4a", 0.4628, 0.3917, 0.8137], ["S", "4a", 0.2503, 0.0971, 0.3188], ["O", "4a", 0.0242, 0.4351, 0.1765], ["O", "4a", 0.0646, 0.3398, 0.8747], ["O", "4a", 0.0559, 0.1979, 0.4676], ["O", "4a", 0.1796, 0.2073, 0.1891], ["O", "4a", 0.1889, 0.4276, 0.4662], ["O", "4a", 0.1786, 0.3861, 0.7544], ["O", "4a", 0.2391, 0.1082, 0.4679], ["O", "4a", 0.2198, 0.0679, 0.7569], ["O", "4a", 0.3599, 0.122, 0.363], ["O", "4a", 0.3593, 0.2899, 0.7534], ["O", "4a", 0.4443, 0.4489, 0.3622], ["O", "4a", 0.4864, 0.4011, 0.6762]], "relaxed_in": "r²SCAN", "starting_structure": "a calculated one from the Materials Project"}, "ground_state": {"method": "r²SCAN", "program": "our DFT code", "energy_above_hull_meV_per_atom": 40, "magnetic_order": "none"}, "notes_on_the_results": {"notes": ["VASP then ran HSE06 on three of the defect's structures and on the perfect cell, with the atoms held. Those are the states that were stable in r²SCAN or might become so, and the hybrid hasn't tested any other charge. The valence-band top is the perfect cell's highest level, moved by r²SCAN's step from its k-point to the true top, and the gap of 5.0 eV is HSE06's by our DFT code. These values leave out spin–orbit coupling, which narrows the ground state's gap by 0.06 eV.", "The study in r²SCAN has these doubts. No charge more negative than +1 was calculated. The defect may rearrange again to take more carriers, so which of those are stable isn't known. The hybrid ran only on its structures, so a level beside a charge of 0 isn't settled here either.", "As the Fermi level rises through the gap, the defect's charge seems to go from +3 to +1, then 0. (+3/+1) lies 1.64 eV above the valence-band top and 3.41 eV below the conduction-band bottom. It takes more than one electron at once, but there the charge +2 lies 0.09 eV higher, so near that a negative U isn't shown. (+1/0) isn't settled: at a charge of 0, its electron might trap itself in so polar a crystal, and no distortion that would trap it was calculated. It isn't known whether the defect can turn negative.", "Counting from the valence-band top, the study from r²SCAN's energies, in the same gap, has (+3/+1) at 1.67 eV; (+1/0) not settled. Not all of that study's levels are settled.", "At a charge of +3, it has 5 O at 2.11 to 2.24 Å. At a charge of +1, it has 5 O at 2.54 to 3.07 Å.", "The remaining notes are on the crystal's structure and ground state.", "The crystal's relaxation moved far from the starting structure."], "on_the_method": {"known_error": "This sort of defect wasn't checked systematically, but donors' levels deeper than 0.1 eV were 0.3 eV from measured ones on average, and anion vacancies' 0.5 eV."}}, "run_times": {"this_property": ["Our DFT code, r²SCAN single point (34 atoms, 24 k-points): 43 s on 4 vCPUs (Intel Xeon).", "Our DFT code, HSE06 single point with band energies (34 atoms, 16 k-points, bands at 1 k-point): 4.8 min on 16 vCPUs (Intel Xeon).", "Our DFT code, r²SCAN single point with band energies (34 atoms, 36 k-points, bands at 4 k-points): 12 s on 16 vCPUs (Intel Xeon).", "Our DFT code, r²SCAN DFPT Γ-point phonons, permittivity and Born charges with their ground state (34 atoms, 24 k-points, further k-points of its own for the field's response): 6.3 min on 16 vCPUs (Intel Xeon).", "pydefect, finite-size charge corrections, 14 runs: 2 to 4 s each on 4 vCPUs, summing to 34 s.", "Its runs, timed or not, include those on the perfect crystal, and the semilocal search for the defect's structures."]}}